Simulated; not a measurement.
{"fragment": "Co(CH2CHCH2)(CO)", "formula": "CoC4H5O", "covered_by": "Si*, 15 in the cell, or 12.8 a nm²", "face": "CoSi(100)", "about": "Part of a network of reactions for the thermal atomic layer deposition of CoSi on itself. The slab was cut from the crystal at rev-vdW-DF2's lattice (a = 4.419 Å), and is 7.5 Å thick, with its lowest 50% of atoms held and Co and Si outermost. In rev-vdW-DF2 it had the lowest surface energy, by only 1 to 3%, of 29 endings of 6 low-index faces that aren't polar, each in its smallest cell, at chemical potentials midway between those of the film's equilibria with its two neighbouring solids. In rev-vdW-DF2's tests of this slab with Cl, CO and an adatom, a finer k-mesh than the energies' moved an energy of adsorption by up to 0.008 eV (0.5%), a wider cell (where the site was the same) by 0.005 eV (0.3%), and more held layers by 0.01 eV (0.7%), where the percentages are of those energies' mean size. The clean slab has no moment in rev-vdW-DF2, but r²SCAN+rVV10 has a magnetic state that is 20 meV an atom lower, which isn't used.", "method": "Plane-wave PAW DFT in our DFT code. rev-vdW-DF2 made the structures and vibrations, from starts that learned potentials proposed, and r²SCAN+rVV10, optB88-vdW and RPBE are single points on those structures. optB88-vdW is close kin to rev-vdW-DF2, so their agreement shows little. RPBE has no dispersion, so it binds large fragments too weakly, to the slab and to each other. A star marks what is adsorbed. Energies are electronic, with no zero-point energy unless they say so. PET-MAD ran with D3 dispersion. The slab is Co48Si48, with its lowest 48 atoms held, in a cell of 1.17 nm² by 27.5 Å, with a dipole correction. Its k-mesh is 2×2 shifted for structures and 3×3 for energies, which are extrapolated from a Gaussian smearing of 0.2 eV. Each energy had a search for lower electronic states. rev-vdW-DF2's also tested for a magnet, and the other methods have spin only where it found one. In a bond or a structure the slab's atoms are marked (s) and the layer's (l), and z is from the slab's highest atom under the layer alone. Atoms count as bonded within 1.22 times the sum of their covalent radii plus 0.1 Å, and hollows of different stacking aren't told apart. Wavenumbers are with the slab held still, so by the reduced mass the stretch of a bond to one of its atoms is too low, by up to about half where that atom is much the lighter. The layer is held still too, so the stretch of a heavy atom's bond to one of its light atoms can be several times too low. The layer serves as the surface. Its atoms stay near their places in the lowest arrangement found in which all touch the slab, and none of the slab's moves by over about 1.8 Å. Each energy is taken against that layer alone. Whatever the equation names is added to the whole layer. Whether such a layer would form, or last at a process's temperature, isn't tested here.", "the_layer_alone_in_rev-vdW-DF2": {"copies_by_their_bonds": {"Si to 1 Co and 1 Si": 6, "Si to 1 Co": 6, "Si to 1 Co and 2 Si": 3}, "contacts_of_bonding_length_between_copies": {"Si–Si": 21}}, "known_errors": ["Against 9 binding energies of H, O and small molecules on Ru, Rh and Ir, derived from measurements, the mean absolute error was 0.33 eV (29% of the mean size) in rev-vdW-DF2, 0.49 (43%) in r²SCAN+rVV10, 0.33 (29%) in optB88-vdW and 0.29 (25%) in RPBE. In rev-vdW-DF2, all of them were too strong. RPBE's error is mostly that of NH₃ and two alkanes, which it binds too weakly or not at all. In rev-vdW-DF2, 7 differences between them of over 0.2 eV (0.61 on average) were 25% off, and 100% had the right sign. So rev-vdW-DF2 missed our pass mark (0.2 eV and 25%, with differences under 50% off and 85% right in sign). Trends between faces are barely tested. No measured case had a halogen, a precursor or a large ligand, or was on Mo or a compound.", "In all 26 whole reactions that were checked against tabulated enthalpies (of metal halides, carbonyls and RuO₄), all four methods put the way from the gaseous precursor to the film too far uphill, by a mean 1.6 to 1.9 eV a molecule (47% to 57% of the mean size). Their spread doesn't show this error, and how it's shared among the steps is unknown.", "That check is of clean faces. Among spectators only two values were checked, water's binding among O on Ru and CO's barrier to burning among O on Rh (with 0.44 of a layer, against the measured 0.5), and the mean absolute error was 0.18 eV (20% of the mean size) in rev-vdW-DF2, 0.33 (37%) in r²SCAN+rVV10, 0.18 (21%) in optB88-vdW and 0.27 (30%) in RPBE. These are too few for a pass.", "A lower arrangement may exist. A fragment that is no step's reactant has seldom had such a start.", "Of 161 random states and tops on covered faces, a search twice as long from another seed found one lower by over 0.1 eV for 29 (18%), by 1.12 eV at most, and only a higher one for 25. It found one for 1 of the 2 that had none.", "In 14 random cases with no spin in the narrower cells, VASP's r²SCAN+rVV10 gave the saddles' heights over their two ends within 0.008 eV of this program's on average (1.0% of their mean size), and 0.04 eV at worst."], "search": "The learned potential PET-MAD relaxed 112 starts, and then 96 changes to the lowest. Another learned potential relaxed the lowest again, with more starts. DFT relaxed 3 of the proposed structures.", "reaction": "Co(solid) + 4 CH4(g) + H2O(g) → Co(CH2CHCH2)(CO)* + 6.5 H2(g)", "its_energy_eV": {"covered": {"rev-vdW-DF2": 3.47, "r²SCAN+rVV10": 4.24, "optB88-vdW": 3.41, "RPBE": 4.55, "range": "1.14 eV, 29% of their mean size (0.83 eV without RPBE)", "signs": "agree"}, "clean": {"rev-vdW-DF2": 3.15, "r²SCAN+rVV10": 3.8, "optB88-vdW": 3.12, "RPBE": 4.61}}, "rise_from_the_clean_face_eV": {"rev-vdW-DF2": 0.32, "r²SCAN+rVV10": 0.44, "optB88-vdW": 0.29, "RPBE": -0.06, "range": "0.50 eV, 180% of their mean size (0.15 eV without RPBE)", "signs": "differ, but only by RPBE's"}, "in_rev-vdW-DF2": {"bonded": "Co to 4 Si; C to 1 Si", "bonded_on_the_clean_face": "Co to 3 Co and 2 Si; C to 1 Si; C to 1 Co (×2); H to 1 Co", "bonds_to_the_slab_Å": {"Co1–Si(l)": [2.28, 2.3, 2.33, 2.61], "C7–Si(l)": [1.93]}, "own_bonds_Å": {"Co1–C2": 2.1, "Co1–C5": 2.13, "C2–C5": 1.4, "C5–C7": 1.51, "Co1–C10": 1.75, "C10–O11": 1.16}, "bader_charge_e": -0.99, "bader_charges_e": {"Co1": -0.01, "C2": -0.14, "C5": -0.08, "C7": -0.6, "C10": 0.86, "O11": -1.13}, "work_function_eV": {"the_layer_alone": 4.51, "with_it": 4.52}, "structure_Å": "Co1 0.00 0.00 3.39; C2 0.90 1.27 4.80; H3 1.38 0.66 5.56; H4 1.55 2.02 4.33; C5 -0.48 1.48 4.84; H6 -1.06 1.00 5.63; C7 -1.14 2.62 4.10; H8 -2.23 2.56 4.16; H9 -0.83 3.62 4.48; C10 -0.49 -1.29 4.47; O11 -0.81 -2.12 5.22; Si(l) -0.06 -1.63 1.80; Si(l) 1.95 -0.16 2.18; Si(l) -0.56 2.30 2.29; Si(l) -1.80 0.15 1.92"}, "run_times": ["a search for a fragment's layers with the learned potential PET-MAD (120 atoms): 4,148 s on 16 vCPUs (AMD EPYC).", "anneals by molecular dynamics, and relaxations with a learned potential, and not DFT (111 atoms): 168 s on one shared H100.", "relaxations with a learned potential, and not DFT, 2 runs (111 to 122 atoms): 1 to 18 s each on one shared H100.", "rev-vdW-DF2 relaxation of a slab in our DFT code, 7 runs (111 to 122 atoms): 69 to 818 s each on 16 vCPUs (AMD EPYC, Intel Xeon).", "rev-vdW-DF2 single point on a slab in our DFT code, with a search for lower electronic states, 4 runs (111 to 122 atoms): 90 to 1,075 s each on 16 vCPUs (AMD EPYC, Intel Xeon).", "a search for a fragment's poses with the learned potential PET-MAD (122 atoms): 1,603 s on 16 vCPUs (Intel Xeon).", "r²SCAN+rVV10 single point on a slab in our DFT code, with a search for lower electronic states, 2 runs (111 to 122 atoms): 294 to 330 s each on 16 vCPUs (Intel Xeon).", "optB88-vdW single point on a slab in our DFT code, with a search for lower electronic states, 2 runs (111 to 122 atoms): 132 to 203 s each on 16 vCPUs (Intel Xeon).", "RPBE single point on a slab in our DFT code, with a search for lower electronic states, 2 runs (111 to 122 atoms): 87 to 95 s each on 16 vCPUs (Intel Xeon).", "rev-vdW-DF2 force constants of an adsorbate by finite differences in our DFT code, 2 runs (122 atoms): 999 to 1,740 s each on 16 vCPUs (Intel Xeon)."]}